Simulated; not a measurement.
{"formula": "Sc4Pt3Zn", "space_group": "R-3m", "property": "surface energy and work function", "of": {"face": "(1 0 -1 1)", "termination": "half a plane of Zn, with Sc at 0.50 Å beneath it as cut"}, "method": {"name": "r²SCAN on a slab", "program": "dft", "known_error": "In our r²SCAN tests, work functions were 0.2 eV too low on average and up to 0.7 (37 faces of 16 crystals), and five elements' mean surface energies within 21% of measurement; compounds' are untested."}, "notes": ["The surface stress is rough: in our test on one face of a metal, it went from 0.8 to 1.9 N/m with the mesh and the thickness.", "The cut leaves half of one plane on each side, and a face that ends in a whole plane can have very different values.", "The cut breaks 22.2 Sc–Pt (2.80 to 2.91 Å), 13.9 Sc–Sc (3.25 to 3.35 Å), 11.1 Sc–Zn (2.87 to 2.90 Å) and 8.3 Pt–Zn (3.23 Å) bonds per nm², for the two new faces together.", "The slab is bare and stoichiometric. A learned potential (PET-OMat) chose its cut and starting positions, from which r²SCAN relaxed it. A reconstruction may have been missed, and no other thickness was tried.", "The values leave out spin–orbit coupling."], "caution": "Some of these results are doubtful; see the notes after them.", "structure": {"cell": {"a": 4.652, "c": 22.886}, "sites": [["Sc", "6c", 0, 0, 0.123], ["Sc", "6c", 0, 0, 0.3732], ["Pt", "3a", 0, 0, 0], ["Pt", "6c", 0, 0, 0.2447], ["Zn", "3b", 0, 0, 0.5]], "relaxed_in": "r²SCAN", "starting_structure": "a calculated one from the Alexandria database", "slab": {"atoms": 48, "thickness_A": 11.9, "surface_cell": {"a": 8.09, "b": 9.3, "gamma": 73.3}}}, "values": {"surface_energy_J_per_m2": 1.37, "work_function_eV": 3.45, "tensile_surface_stress_averaged_over_directions_N_per_m": 1.1, "outer_atoms_move_out_from_slab_middle_A": {"Zn": -0.04}}, "ground_state": {"method": "r²SCAN", "program": "dft", "energy_above_hull_meV_per_atom": 8, "magnetic_order": "none"}, "notes_on_the_results": {"notes": ["Relaxing forms new Pt–Zn bonds of 2.69 Å in place of severed ones.", "It moves Zn atoms by up to 2.7 Å, so the values are of a face that has rearranged, and may no longer end as it was cut.", "Another cut of this face gives 1.5 J/m², as the mean of its two sides."]}, "run_times": {"this_property": ["The learned potential PET-OMat, first guess at the structure, which DFT may not use (8 atoms): 7 s on 4 vCPUs (Intel Xeon).", "The learned potential PET-OMat, screening and relaxations of candidate slabs, 3 runs (at most 112 atoms): from 41 s (1 face) to 2.4 min (15 faces) on 16 vCPUs, summing to 4.0 min.", "r²SCAN relaxation in a fixed cell, 5 runs (cell with vacuum): from 15 s (16 atoms, 64 k-points, 6 steps) to 95 s (48 atoms, 20 k-points, 5 steps) on 16 vCPUs, summing to 4.4 min.", "r²SCAN single point, 5 runs: from 44 s (16 atoms, 144 k-points, cell with vacuum) to 3.7 min (40 atoms, 49 k-points, cell with vacuum) on 4 vCPUs (Intel Xeon), summing to 9.9 min.", "r²SCAN single point, 5 runs: from 38 s (32 atoms, 84 k-points, cell with vacuum) to 2.4 min (16 atoms, 756 k-points) on 16 vCPUs, summing to 5.9 min.", "Together these used 4.5 vCPU-hours.", "These runs were for 5 cuts of its faces together."]}}